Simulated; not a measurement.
{"step": "Ru(CH3)(CO)* → Ru(CO)* + CH3*", "face": "Ru(0001)", "about": "Part of a network of reactions for the thermal atomic layer deposition of Ru on itself. The slab was cut from the crystal at rev-vdW-DF2's lattice (a = 2.711, c = 4.276 Å), and is 6.4 Å thick, with its lowest 50% of atoms held. In rev-vdW-DF2's tests of this slab with Cl, CO and an adatom, a finer k-mesh than the energies' moved an energy of adsorption by up to 0.01 eV (0.5%), a wider cell (where the site was the same) by 0.01 eV (0.6%), and more held layers by 0.07 eV (3.3%), where the percentages are of those energies' mean size.", "method": "Plane-wave PAW DFT in our DFT code. rev-vdW-DF2 made the structures and vibrations, from starts that learned potentials proposed, and r²SCAN+rVV10, optB88-vdW and RPBE are single points on those structures. optB88-vdW is close kin to rev-vdW-DF2, so their agreement shows little, and RPBE has no dispersion, so it binds large fragments too weakly. A star marks what is adsorbed. Each fragment is alone in its cell on a clean face, where a film that grows is crowded and rough. Energies are electronic, with no zero-point energy unless they say so. The slab is Ru64, with its lowest 32 atoms held, in a cell of 1.02 nm² by 25 Å, with a dipole correction. Its k-mesh is 2×2 shifted for structures and 3×3 shifted for energies, which are extrapolated from a Gaussian smearing of 0.2 eV. Each energy had a search for lower electronic states. rev-vdW-DF2's also tested for a magnet, and the other methods have spin only where it found one. Wavenumbers are with the slab held still, so by the reduced mass the stretch of a bond to one of its atoms is too low, by up to about half where that atom is much the lighter. Reactants and products are each at their lowest found, and apart, from runs that aren't among those timed here. Atoms count as bonded within 1.22 times the sum of their covalent radii plus 0.1 Å, and hollows of different stacking aren't told apart.", "search": "The learned potential PET-MAD began 18 scans and 40 guesses with the bonds half made, and refined the lowest, which it also tried at 24 other places. Another learned potential climbed from 32 copies of the lowest tops. DFT tried 3 of the lowest paths, and a lower one may exist. Moves between sites and conformers are taken to be faster than the step. One calculator jumped between all these structures, which is the likely cause of any warning on its trajectory's energy.", "known_errors": ["Against 15 barriers of small molecules on Ru, Rh, Ir and NiAl, derived from measurements (three are those of functionals that match molecular beams, one of them RPBE), the mean absolute error was 0.41 eV (46% of the mean size) in rev-vdW-DF2, 0.50 (55%) in r²SCAN+rVV10, 0.35 (39%) in optB88-vdW and 0.16 (18%) in RPBE. On average rev-vdW-DF2 put the 7 from the gas 0.56 eV (77%) too low, the 5 splittings on the surface 0.29 eV (31%) too low and the 3 recombinations 0.28 eV (22%) too high. In rev-vdW-DF2, 29 differences between them of over 0.2 eV (0.87 on average) were 58% off, and 86% had the right sign. So rev-vdW-DF2 missed our pass mark (0.2 eV and 25%, with differences under 50% off and 85% right in sign). RPBE met it. Trends between faces are barely tested. No measured case had a halogen, a precursor or a large ligand, or was on Mo or a silicide.", "In all 26 whole reactions that were checked against tabulated enthalpies (of metal halides, carbonyls and RuO₄), all four methods put the way from the gaseous precursor to the film too far uphill, by a mean 1.6 to 1.9 eV a molecule (47% to 57% of the mean size). Their spread doesn't show this error, and how it's shared among the steps is unknown.", "A random 162 steps were searched again on PET-MAD alone, about three times as hard and from another seed. In rev-vdW-DF2 its top was over 0.1 eV lower (about 14% of a typical barrier) in 24, and that much higher in 11. Only 10 of the lower ones were converged saddles that lead to the products, and those were at most 0.5 eV lower.", "As a test of the program alone, VASP made r²SCAN+rVV10 single points on the same structures for 1099 steps of smaller fragments without spin. Its barriers differed from our DFT code's by a mean 0.004 eV (0.6% of their mean size), and by at most 0.03."], "outcome": "The top is a saddle that was converged on DFT's forces, with a negative curvature along its mode. DFT relaxations from its two sides gave the structures before and after it. Those could stop at 0.05 eV/Å, so either may be a shelf and no true minimum.", "top_above_the_reactants_eV": {"rev-vdW-DF2": 0.49, "r²SCAN+rVV10": 0.5, "optB88-vdW": 0.5, "RPBE": 0.65, "range": "0.16 eV, 30% of their mean size (0.01 eV without RPBE)"}, "reaction_energy_eV": {"rev-vdW-DF2": -0.01, "r²SCAN+rVV10": -0.04, "optB88-vdW": 0.11, "RPBE": 0.26, "range": "0.30 eV, 286% of their mean size (0.15 eV without RPBE)", "signs": "differ"}, "rates": {"about": "By transition-state theory, at kT/h over the highest in free energy of the top and the two sides, with no tunnelling, diffusion or count of equivalent paths. Where two fragments meet, a constant is per site, and is to be multiplied by both coverages. The adsorbate's atoms vibrate harmonically on a rigid slab, with imaginary modes and those under 50 cm⁻¹ raised to that, which understates the entropy of what is loosely bound.", "°C": [200, 300, 400], "forward": {"rev-vdW-DF2_zero_point_change_to_the_top_eV": -0.02, "rev-vdW-DF2_prefactor_over_the_top_at_300_°C_per_s": "2.0e+12", "log10_rate_constant_per_s": {"rev-vdW-DF2": [7.3, 8.2, 8.8], "r²SCAN+rVV10": [7.2, 8.1, 8.7], "optB88-vdW": [7.2, 8.1, 8.7], "RPBE": [5.5, 6.7, 7.6], "range": [1.8, 1.5, 1.2], "range_without_RPBE": [0.1, 0.1, 0.1]}}, "backward": {"rev-vdW-DF2_zero_point_change_to_the_top_eV": 0.01, "rev-vdW-DF2_prefactor_over_the_top_at_300_°C_per_s": "1.9e+13", "log10_rate_constant_per_s": {"rev-vdW-DF2": [7.9, 8.8, 9.5], "r²SCAN+rVV10": [7.4, 8.4, 9.2], "optB88-vdW": [9.0, 9.8, 10.3], "RPBE": [8.9, 9.7, 10.3], "range": [1.6, 1.4, 1.1], "range_without_RPBE": [1.6, 1.4, 1.1]}}}, "in_rev-vdW-DF2": {"apart": {"Ru(CH3)(CO)*": "Ru to 3 Ru; C to 1 Ru", "Ru(CO)*": "Ru to 3 Ru; C to 1 Ru", "CH3*": "C to 3 Ru"}, "along_the_path": {"before": {"eV_against_the_top_on_the_structures_mesh": -0.5, "parting_Ru1–C2_Å": 2.06, "bonded": "Ru to 3 Ru; C to 1 Ru"}, "top": {"eV_against_the_top_on_the_structures_mesh": 0.0, "parting_Ru1–C2_Å": 3.35, "bonded": "Ru to 3 Ru; C to 1 Ru (×2)"}, "after": {"eV_against_the_top_on_the_structures_mesh": -0.2, "parting_Ru1–C2_Å": 4.06, "bonded": "Ru to 3 Ru; C to 2 Ru; H to 1 Ru; C to 1 Ru"}}, "at_the_top": {"bonds_to_the_slab_Å": {"Ru1–Ru(s)": [2.39, 2.4, 2.61], "C2–Ru(s)": [2.14], "C6–Ru(s)": [1.99]}, "own_bonds_Å": {"C2–H3": 1.11, "C2–H4": 1.11, "C2–H5": 1.1, "Ru1–C6": 2.03, "C6–O7": 1.19}, "bader_charge_e": -0.49, "bader_charges_e": {"Ru1": 0.18, "C2": -0.26, "H3": -0.02, "H4": -0.0, "H5": 0.02, "C6": 0.69, "O7": -1.09}, "work_function_eV": {"clean": 5.3, "with_it": 5.09}, "d_band_centre_of_the_bonded_atoms_when_clean_eV": -1.46, "largest_move_of_a_slab_atom_Å": 0.13, "wavenumbers_cm-1": "153i 45 85 95 117 152 181 192 380 402 419 429 532 615 1135 1336 1345 1756 2783 2841 2982", "structure_Å": "Ru1 0.00 0.00 1.86; C2 -3.03 1.40 2.12; H3 -2.43 0.62 2.64; H4 -4.09 1.13 2.34; H5 -2.82 2.38 2.58; C6 1.76 -0.97 2.10; O7 2.28 -1.24 3.14; Ru(s) -1.18 -1.01 0.04; Ru(s) 1.69 -0.96 0.12; Ru(s) 0.28 1.54 0.04; Ru(s) -2.47 1.42 0.05"}}, "run_times": ["a search for a fragment's poses with the learned potential PET-MAD (71 atoms): 1,246 s on 16 vCPUs (Intel Xeon).", "a search for a step's saddles with the learned potential PET-MAD (71 atoms): 758 s on 16 vCPUs (Intel Xeon).", "rev-vdW-DF2 search for a saddle and its ends in our DFT code, with the learned potential PET-MAD choosing the steps, 2 runs (71 atoms): 426 to 1,162 s each on 16 vCPUs (AMD EPYC).", "rev-vdW-DF2 relaxation of a slab in our DFT code (64 atoms): 29 s on 16 vCPUs (AMD EPYC).", "rev-vdW-DF2 single point on a slab in our DFT code, with a search for lower electronic states, 3 runs (64 to 71 atoms): 18 to 319 s each on 16 vCPUs (AMD EPYC).", "r²SCAN+rVV10 single point on a slab in our DFT code, with a search for lower electronic states, 2 runs (64 to 71 atoms): 115 to 246 s each on 16 vCPUs (AMD EPYC, Intel Xeon).", "optB88-vdW single point on a slab in our DFT code, with a search for lower electronic states, 2 runs (64 to 71 atoms): 35 to 66 s each on 16 vCPUs (AMD EPYC).", "RPBE single point on a slab in our DFT code, with a search for lower electronic states, 2 runs (64 to 71 atoms): 31 to 49 s each on 16 vCPUs (AMD EPYC).", "searches for saddles and their ends with a learned potential, and not DFT (71 atoms): 29 s on one shared H100.", "rev-vdW-DF2 force constants of an adsorbate by finite differences in our DFT code, 2 runs (71 atoms): 259 to 524 s each on 16 vCPUs (AMD EPYC, Intel Xeon)."]}